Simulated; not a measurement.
{"series": "on several surfaces: Ge(NMe₂)₄ binds at X–H and loses NMe₂ as HNMe₂", "what_changes": "the surface", "about": "These values are gathered from the members' own records, and the series may have further members that aren't given here. A pair of members is compared in the methods that have both. The methods disagree on it if two put it in opposite orders, each by more than any stated margin, and it's otherwise too close to tell if one is within that margin. Signs are counted likewise. A percentage is null where the mean size is within the margin. Agreement between methods doesn't show that they're right.", "quantities": [{"quantity": "the barrier from the lowest earlier minimum on the surface to the saddle, in eV", "methods_and_checks": [{"for": ["Si(100)-(2×1), with one H on each dimer atom"], "about": "Plane-wave PAW DFT on slabs in VASP 6.6.1, with no zero-point terms. A learned potential proposed the structures, r²SCAN+rVV10 converged them, and any other method is a single point on those. This sort of step hasn't been checked against measurements. Where 17 of our saddles' energies from the gas were set against experiments, mostly for small molecules on silicon and metals, r²SCAN+rVV10 was off by 0.38 eV on average (70% of their mean size), and too low in 16. On the same structures the error was 0.30 eV (55%) in rev-vdW-DF2, 0.28 eV (51%) in RPBE. These checks, and any counts of repeated searches, are from calculations in our DFT code, another code. On our DFT code's structures for 81 cases, VASP's barriers and energies differed from that code's by a mean 0.016 eV in r²SCAN+rVV10 (1.4% of their mean size), by 0.009 eV or less in HSE06-D3(BJ) and RPBE (under 1%), and by 0.031 eV in rev-vdW-DF2 (3%). In the 38 quickest of 64 cases that were repeated whole, r²SCAN+rVV10's values differed by a median 0.013 eV (1%). But three of those searches ended with another path or site, and had values up to fourfold, or 1.5 eV, apart. RPBE has no dispersion term, so can put a state that dispersion binds, as it does a large adsorbed molecule, far too high. The methods' agreement is therefore also counted without it. A value “on a cluster” is a hybrid's on the slab, corrected to the named method on a cluster that is cut from it, and so isn't independent of that hybrid's."}, {"for": ["hydroxylated α-Al₂O₃(0001), with 15.3 bridging OH per nm²"], "about": "Plane-wave PAW DFT on slabs in VASP 6.6.1, with no zero-point terms. A learned potential proposed the structures, r²SCAN+rVV10 converged them, and any other method is a single point on those. This sort of step missed our check against measurements. Against 4 measured apparent activation energies, of silanes with silica's OH and of water with Al–CH₃, with zero-point terms added, r²SCAN+rVV10 was off by 0.27 eV on average (31% of their mean size), and too low in 2. On the same structures the error was 0.26 eV (30%) in HSE06-D3(BJ), 0.28 eV (33%) in rev-vdW-DF2, 0.48 eV (56%) in RPBE. Of 5 differences over 0.3 eV between those cases, r²SCAN+rVV10 had the right sign in 3, and was off by 0.45 eV (55%) on average. One reference was measured in supercritical CO₂, and one is our slope through two measured rates. No barrier of a metal precursor, or on a nitride, was checked. As a rough test of energies, one molecule's ligand exchanges in r²SCAN+rVV10 released this share of a whole cycle's measured heat, which includes the film's condensation: 72% for Al₂O₃. These checks, and any counts of repeated searches, are from calculations in our DFT code, another code. On our DFT code's structures for 81 cases, VASP's barriers and energies differed from that code's by a mean 0.016 eV in r²SCAN+rVV10 (1.4% of their mean size), by 0.009 eV or less in HSE06-D3(BJ) and RPBE (under 1%), and by 0.031 eV in rev-vdW-DF2 (3%). In the 38 quickest of 64 cases that were repeated whole, r²SCAN+rVV10's values differed by a median 0.013 eV (1%). But three of those searches ended with another path or site, and had values up to fourfold, or 1.5 eV, apart. RPBE has no dispersion term, so can put a state that dispersion binds, as it does a large adsorbed molecule, far too high. The methods' agreement is therefore also counted without it."}, {"for": ["β-Si₃N₄(0001) with 6.0 NH₂ and 6.0 NH per nm²"], "about": "Plane-wave PAW DFT on slabs in VASP 6.6.1, with no zero-point terms. A learned potential proposed the structures, r²SCAN+rVV10 converged them, and any other method is a single point on those. This sort of step missed our check against measurements. Against 4 measured apparent activation energies, of silanes with silica's OH and of water with Al–CH₃, with zero-point terms added, r²SCAN+rVV10 was off by 0.27 eV on average (31% of their mean size), and too low in 2. On the same structures the error was 0.26 eV (30%) in HSE06-D3(BJ), 0.28 eV (33%) in rev-vdW-DF2, 0.48 eV (56%) in RPBE. Of 5 differences over 0.3 eV between those cases, r²SCAN+rVV10 had the right sign in 3, and was off by 0.45 eV (55%) on average. One reference was measured in supercritical CO₂, and one is our slope through two measured rates. No barrier of a metal precursor, or on a nitride, was checked. As a rough test of energies, one molecule's ligand exchanges in r²SCAN+rVV10 released this share of a whole cycle's measured heat, which includes the film's condensation: 72% for Al₂O₃. These checks, and any counts of repeated searches, are from calculations in our DFT code, another code. On our DFT code's structures for 81 cases, VASP's barriers and energies differed from that code's by a mean 0.016 eV in r²SCAN+rVV10 (1.4% of their mean size), by 0.009 eV or less in HSE06-D3(BJ) and RPBE (under 1%), and by 0.031 eV in rev-vdW-DF2 (3%). In the 38 quickest of 64 cases that were repeated whole, r²SCAN+rVV10's values differed by a median 0.013 eV (1%). But three of those searches ended with another path or site, and had values up to fourfold, or 1.5 eV, apart. RPBE has no dispersion term, so can put a state that dispersion binds, as it does a large adsorbed molecule, far too high. The methods' agreement is therefore also counted without it. A value “on a cluster” is a hybrid's on the slab, corrected to the named method on a cluster that is cut from it, and so isn't independent of that hybrid's."}], "members": [{"member": "Si(100)-(2×1), with one H on each dimer atom", "r²SCAN+rVV10": 0.92, "HSE06-D3(BJ)": 0.86, "rev-vdW-DF2": 0.81, "RPBE": 1.41, "ωB97M-V on a cluster": 1.05}, {"member": "hydroxylated α-Al₂O₃(0001), with 15.3 bridging OH per nm²", "r²SCAN+rVV10": 1.83, "HSE06-D3(BJ)": 2.0, "rev-vdW-DF2": 1.77, "RPBE": 2.71}, {"member": "β-Si₃N₄(0001) with 6.0 NH₂ and 6.0 NH per nm²", "r²SCAN+rVV10": 1.99, "HSE06-D3(BJ)": 2.09, "rev-vdW-DF2": 1.98, "RPBE": 2.81}], "agreement": {"margin": 0.03, "all methods but RPBE and ωB97M-V on a cluster": {"on_each_member's_sign": {"agree": 3, "disagree": 0}, "on_each_pair's_order": {"agree": 3, "disagree": 0}}, "all methods": {"on_each_member's_sign": {"agree": 3, "disagree": 0}, "on_each_pair's_order": {"agree": 3, "disagree": 0}}, "HSE06-D3(BJ) against r²SCAN+rVV10": {"on_each_member's_sign": {"agree": 3, "disagree": 0}, "on_each_pair's_order": {"agree": 3, "disagree": 0}, "mean_difference": 0.07, "mean_absolute_difference_as_percent_of_the_mean_size": 7.0, "mean_absolute_difference_in_changes_between_members_as_percent_of_their_mean_size": 21.5}, "rev-vdW-DF2 against r²SCAN+rVV10": {"on_each_member's_sign": {"agree": 3, "disagree": 0}, "on_each_pair's_order": {"agree": 3, "disagree": 0}, "mean_difference": -0.06, "mean_absolute_difference_as_percent_of_the_mean_size": 3.8, "mean_absolute_difference_in_changes_between_members_as_percent_of_their_mean_size": 9.3}, "RPBE against r²SCAN+rVV10": {"on_each_member's_sign": {"agree": 3, "disagree": 0}, "on_each_pair's_order": {"agree": 3, "disagree": 0}, "mean_difference": 0.73, "mean_absolute_difference_as_percent_of_the_mean_size": 46.2, "mean_absolute_difference_in_changes_between_members_as_percent_of_their_mean_size": 36.4}}}, {"quantity": "the largest rise on the whole way from the reactants to the products, any desorption included, in eV", "methods_and_checks": [{"for": ["Si(100)-(2×1), with one H on each dimer atom"], "about": "Plane-wave PAW DFT on slabs in VASP 6.6.1, with no zero-point terms. A learned potential proposed the structures, r²SCAN+rVV10 converged them, and any other method is a single point on those. This sort of step hasn't been checked against measurements. Where 17 of our saddles' energies from the gas were set against experiments, mostly for small molecules on silicon and metals, r²SCAN+rVV10 was off by 0.38 eV on average (70% of their mean size), and too low in 16. On the same structures the error was 0.30 eV (55%) in rev-vdW-DF2, 0.28 eV (51%) in RPBE. These checks, and any counts of repeated searches, are from calculations in our DFT code, another code. On our DFT code's structures for 81 cases, VASP's barriers and energies differed from that code's by a mean 0.016 eV in r²SCAN+rVV10 (1.4% of their mean size), by 0.009 eV or less in HSE06-D3(BJ) and RPBE (under 1%), and by 0.031 eV in rev-vdW-DF2 (3%). In the 38 quickest of 64 cases that were repeated whole, r²SCAN+rVV10's values differed by a median 0.013 eV (1%). But three of those searches ended with another path or site, and had values up to fourfold, or 1.5 eV, apart. RPBE has no dispersion term, so can put a state that dispersion binds, as it does a large adsorbed molecule, far too high. The methods' agreement is therefore also counted without it. A value “on a cluster” is a hybrid's on the slab, corrected to the named method on a cluster that is cut from it, and so isn't independent of that hybrid's."}, {"for": ["hydroxylated α-Al₂O₃(0001), with 15.3 bridging OH per nm²"], "about": "Plane-wave PAW DFT on slabs in VASP 6.6.1, with no zero-point terms. A learned potential proposed the structures, r²SCAN+rVV10 converged them, and any other method is a single point on those. This sort of step missed our check against measurements. Against 4 measured apparent activation energies, of silanes with silica's OH and of water with Al–CH₃, with zero-point terms added, r²SCAN+rVV10 was off by 0.27 eV on average (31% of their mean size), and too low in 2. On the same structures the error was 0.26 eV (30%) in HSE06-D3(BJ), 0.28 eV (33%) in rev-vdW-DF2, 0.48 eV (56%) in RPBE. Of 5 differences over 0.3 eV between those cases, r²SCAN+rVV10 had the right sign in 3, and was off by 0.45 eV (55%) on average. One reference was measured in supercritical CO₂, and one is our slope through two measured rates. No barrier of a metal precursor, or on a nitride, was checked. As a rough test of energies, one molecule's ligand exchanges in r²SCAN+rVV10 released this share of a whole cycle's measured heat, which includes the film's condensation: 72% for Al₂O₃. These checks, and any counts of repeated searches, are from calculations in our DFT code, another code. On our DFT code's structures for 81 cases, VASP's barriers and energies differed from that code's by a mean 0.016 eV in r²SCAN+rVV10 (1.4% of their mean size), by 0.009 eV or less in HSE06-D3(BJ) and RPBE (under 1%), and by 0.031 eV in rev-vdW-DF2 (3%). In the 38 quickest of 64 cases that were repeated whole, r²SCAN+rVV10's values differed by a median 0.013 eV (1%). But three of those searches ended with another path or site, and had values up to fourfold, or 1.5 eV, apart. RPBE has no dispersion term, so can put a state that dispersion binds, as it does a large adsorbed molecule, far too high. The methods' agreement is therefore also counted without it."}, {"for": ["β-Si₃N₄(0001) with 6.0 NH₂ and 6.0 NH per nm²"], "about": "Plane-wave PAW DFT on slabs in VASP 6.6.1, with no zero-point terms. A learned potential proposed the structures, r²SCAN+rVV10 converged them, and any other method is a single point on those. This sort of step missed our check against measurements. Against 4 measured apparent activation energies, of silanes with silica's OH and of water with Al–CH₃, with zero-point terms added, r²SCAN+rVV10 was off by 0.27 eV on average (31% of their mean size), and too low in 2. On the same structures the error was 0.26 eV (30%) in HSE06-D3(BJ), 0.28 eV (33%) in rev-vdW-DF2, 0.48 eV (56%) in RPBE. Of 5 differences over 0.3 eV between those cases, r²SCAN+rVV10 had the right sign in 3, and was off by 0.45 eV (55%) on average. One reference was measured in supercritical CO₂, and one is our slope through two measured rates. No barrier of a metal precursor, or on a nitride, was checked. As a rough test of energies, one molecule's ligand exchanges in r²SCAN+rVV10 released this share of a whole cycle's measured heat, which includes the film's condensation: 72% for Al₂O₃. These checks, and any counts of repeated searches, are from calculations in our DFT code, another code. On our DFT code's structures for 81 cases, VASP's barriers and energies differed from that code's by a mean 0.016 eV in r²SCAN+rVV10 (1.4% of their mean size), by 0.009 eV or less in HSE06-D3(BJ) and RPBE (under 1%), and by 0.031 eV in rev-vdW-DF2 (3%). In the 38 quickest of 64 cases that were repeated whole, r²SCAN+rVV10's values differed by a median 0.013 eV (1%). But three of those searches ended with another path or site, and had values up to fourfold, or 1.5 eV, apart. RPBE has no dispersion term, so can put a state that dispersion binds, as it does a large adsorbed molecule, far too high. The methods' agreement is therefore also counted without it. A value “on a cluster” is a hybrid's on the slab, corrected to the named method on a cluster that is cut from it, and so isn't independent of that hybrid's."}], "members": [{"member": "Si(100)-(2×1), with one H on each dimer atom", "r²SCAN+rVV10": 0.92, "HSE06-D3(BJ)": 0.86, "rev-vdW-DF2": 0.81, "RPBE": 1.96, "ωB97M-V on a cluster": 1.05}, {"member": "hydroxylated α-Al₂O₃(0001), with 15.3 bridging OH per nm²", "r²SCAN+rVV10": 1.83, "HSE06-D3(BJ)": 2.0, "rev-vdW-DF2": 1.77, "RPBE": 3.28}, {"member": "β-Si₃N₄(0001) with 6.0 NH₂ and 6.0 NH per nm²", "r²SCAN+rVV10": 1.99, "HSE06-D3(BJ)": 2.09, "rev-vdW-DF2": 1.98, "RPBE": 3.32}], "agreement": {"margin": 0.03, "all methods but RPBE and ωB97M-V on a cluster": {"on_each_member's_sign": {"agree": 3, "disagree": 0}, "on_each_pair's_order": {"agree": 3, "disagree": 0}}, "all methods": {"on_each_member's_sign": {"agree": 3, "disagree": 0}, "on_each_pair's_order": {"agree": 3, "disagree": 0}}, "HSE06-D3(BJ) against r²SCAN+rVV10": {"on_each_member's_sign": {"agree": 3, "disagree": 0}, "on_each_pair's_order": {"agree": 3, "disagree": 0}, "mean_difference": 0.07, "mean_absolute_difference_as_percent_of_the_mean_size": 7.0, "mean_absolute_difference_in_changes_between_members_as_percent_of_their_mean_size": 21.5}, "rev-vdW-DF2 against r²SCAN+rVV10": {"on_each_member's_sign": {"agree": 3, "disagree": 0}, "on_each_pair's_order": {"agree": 3, "disagree": 0}, "mean_difference": -0.06, "mean_absolute_difference_as_percent_of_the_mean_size": 3.8, "mean_absolute_difference_in_changes_between_members_as_percent_of_their_mean_size": 9.3}, "RPBE against r²SCAN+rVV10": {"on_each_member's_sign": {"agree": 3, "disagree": 0}, "on_each_pair's_order": {"agree": 3, "disagree": 0}, "mean_difference": 1.27, "mean_absolute_difference_as_percent_of_the_mean_size": 80.6, "mean_absolute_difference_in_changes_between_members_as_percent_of_their_mean_size": 38.3}}}, {"quantity": "the saddle's energy from the gas, in eV", "methods_and_checks": [{"for": ["Si(100)-(2×1), with one H on each dimer atom"], "about": "Plane-wave PAW DFT on slabs in VASP 6.6.1, with no zero-point terms. A learned potential proposed the structures, r²SCAN+rVV10 converged them, and any other method is a single point on those. This sort of step hasn't been checked against measurements. Where 17 of our saddles' energies from the gas were set against experiments, mostly for small molecules on silicon and metals, r²SCAN+rVV10 was off by 0.38 eV on average (70% of their mean size), and too low in 16. On the same structures the error was 0.30 eV (55%) in rev-vdW-DF2, 0.28 eV (51%) in RPBE. These checks, and any counts of repeated searches, are from calculations in our DFT code, another code. On our DFT code's structures for 81 cases, VASP's barriers and energies differed from that code's by a mean 0.016 eV in r²SCAN+rVV10 (1.4% of their mean size), by 0.009 eV or less in HSE06-D3(BJ) and RPBE (under 1%), and by 0.031 eV in rev-vdW-DF2 (3%). In the 38 quickest of 64 cases that were repeated whole, r²SCAN+rVV10's values differed by a median 0.013 eV (1%). But three of those searches ended with another path or site, and had values up to fourfold, or 1.5 eV, apart. RPBE has no dispersion term, so can put a state that dispersion binds, as it does a large adsorbed molecule, far too high. The methods' agreement is therefore also counted without it. A value “on a cluster” is a hybrid's on the slab, corrected to the named method on a cluster that is cut from it, and so isn't independent of that hybrid's."}, {"for": ["hydroxylated α-Al₂O₃(0001), with 15.3 bridging OH per nm²"], "about": "Plane-wave PAW DFT on slabs in VASP 6.6.1, with no zero-point terms. A learned potential proposed the structures, r²SCAN+rVV10 converged them, and any other method is a single point on those. This sort of step missed our check against measurements. Against 4 measured apparent activation energies, of silanes with silica's OH and of water with Al–CH₃, with zero-point terms added, r²SCAN+rVV10 was off by 0.27 eV on average (31% of their mean size), and too low in 2. On the same structures the error was 0.26 eV (30%) in HSE06-D3(BJ), 0.28 eV (33%) in rev-vdW-DF2, 0.48 eV (56%) in RPBE. Of 5 differences over 0.3 eV between those cases, r²SCAN+rVV10 had the right sign in 3, and was off by 0.45 eV (55%) on average. One reference was measured in supercritical CO₂, and one is our slope through two measured rates. No barrier of a metal precursor, or on a nitride, was checked. As a rough test of energies, one molecule's ligand exchanges in r²SCAN+rVV10 released this share of a whole cycle's measured heat, which includes the film's condensation: 72% for Al₂O₃. These checks, and any counts of repeated searches, are from calculations in our DFT code, another code. On our DFT code's structures for 81 cases, VASP's barriers and energies differed from that code's by a mean 0.016 eV in r²SCAN+rVV10 (1.4% of their mean size), by 0.009 eV or less in HSE06-D3(BJ) and RPBE (under 1%), and by 0.031 eV in rev-vdW-DF2 (3%). In the 38 quickest of 64 cases that were repeated whole, r²SCAN+rVV10's values differed by a median 0.013 eV (1%). But three of those searches ended with another path or site, and had values up to fourfold, or 1.5 eV, apart. RPBE has no dispersion term, so can put a state that dispersion binds, as it does a large adsorbed molecule, far too high. The methods' agreement is therefore also counted without it."}, {"for": ["β-Si₃N₄(0001) with 6.0 NH₂ and 6.0 NH per nm²"], "about": "Plane-wave PAW DFT on slabs in VASP 6.6.1, with no zero-point terms. A learned potential proposed the structures, r²SCAN+rVV10 converged them, and any other method is a single point on those. This sort of step missed our check against measurements. Against 4 measured apparent activation energies, of silanes with silica's OH and of water with Al–CH₃, with zero-point terms added, r²SCAN+rVV10 was off by 0.27 eV on average (31% of their mean size), and too low in 2. On the same structures the error was 0.26 eV (30%) in HSE06-D3(BJ), 0.28 eV (33%) in rev-vdW-DF2, 0.48 eV (56%) in RPBE. Of 5 differences over 0.3 eV between those cases, r²SCAN+rVV10 had the right sign in 3, and was off by 0.45 eV (55%) on average. One reference was measured in supercritical CO₂, and one is our slope through two measured rates. No barrier of a metal precursor, or on a nitride, was checked. As a rough test of energies, one molecule's ligand exchanges in r²SCAN+rVV10 released this share of a whole cycle's measured heat, which includes the film's condensation: 72% for Al₂O₃. These checks, and any counts of repeated searches, are from calculations in our DFT code, another code. On our DFT code's structures for 81 cases, VASP's barriers and energies differed from that code's by a mean 0.016 eV in r²SCAN+rVV10 (1.4% of their mean size), by 0.009 eV or less in HSE06-D3(BJ) and RPBE (under 1%), and by 0.031 eV in rev-vdW-DF2 (3%). In the 38 quickest of 64 cases that were repeated whole, r²SCAN+rVV10's values differed by a median 0.013 eV (1%). But three of those searches ended with another path or site, and had values up to fourfold, or 1.5 eV, apart. RPBE has no dispersion term, so can put a state that dispersion binds, as it does a large adsorbed molecule, far too high. The methods' agreement is therefore also counted without it. A value “on a cluster” is a hybrid's on the slab, corrected to the named method on a cluster that is cut from it, and so isn't independent of that hybrid's."}], "members": [{"member": "Si(100)-(2×1), with one H on each dimer atom", "r²SCAN+rVV10": 0.25, "HSE06-D3(BJ)": 0.1, "rev-vdW-DF2": 0.15, "RPBE": 1.96, "ωB97M-V on a cluster": 0.32}, {"member": "hydroxylated α-Al₂O₃(0001), with 15.3 bridging OH per nm²", "r²SCAN+rVV10": 0.76, "HSE06-D3(BJ)": 0.86, "rev-vdW-DF2": 0.8, "RPBE": 3.28}, {"member": "β-Si₃N₄(0001) with 6.0 NH₂ and 6.0 NH per nm²", "r²SCAN+rVV10": 1.15, "HSE06-D3(BJ)": 1.26, "rev-vdW-DF2": 1.25, "RPBE": 3.32, "ωB97M-V on a cluster": 1.32}], "agreement": {"margin": 0.03, "all methods but RPBE and ωB97M-V on a cluster": {"on_each_member's_sign": {"agree": 3, "disagree": 0}, "on_each_pair's_order": {"agree": 3, "disagree": 0}}, "all methods": {"on_each_member's_sign": {"agree": 3, "disagree": 0}, "on_each_pair's_order": {"agree": 3, "disagree": 0}}, "HSE06-D3(BJ) against r²SCAN+rVV10": {"on_each_member's_sign": {"agree": 3, "disagree": 0}, "on_each_pair's_order": {"agree": 3, "disagree": 0}, "mean_difference": 0.02, "mean_absolute_difference_as_percent_of_the_mean_size": 16.7, "mean_absolute_difference_in_changes_between_members_as_percent_of_their_mean_size": 28.9}, "rev-vdW-DF2 against r²SCAN+rVV10": {"on_each_member's_sign": {"agree": 3, "disagree": 0}, "on_each_pair's_order": {"agree": 3, "disagree": 0}, "mean_difference": 0.0133, "mean_absolute_difference_as_percent_of_the_mean_size": 11.1, "mean_absolute_difference_in_changes_between_members_as_percent_of_their_mean_size": 22.2}, "RPBE against r²SCAN+rVV10": {"on_each_member's_sign": {"agree": 3, "disagree": 0}, "on_each_pair's_order": {"agree": 3, "disagree": 0}, "mean_difference": 2.13, "mean_absolute_difference_as_percent_of_the_mean_size": 296.3, "mean_absolute_difference_in_changes_between_members_as_percent_of_their_mean_size": 90.0}, "ωB97M-V on a cluster against r²SCAN+rVV10": {"on_each_member's_sign": {"agree": 2, "disagree": 0}, "on_each_pair's_order": {"agree": 1, "disagree": 0}, "mean_difference": 0.12, "mean_absolute_difference_as_percent_of_the_mean_size": 17.1, "mean_absolute_difference_in_changes_between_members_as_percent_of_their_mean_size": 11.1}}}, {"quantity": "the adsorption energy, in eV", "methods_and_checks": [{"for": ["Si(100)-(2×1), with one H on each dimer atom"], "about": "Plane-wave PAW DFT on slabs in VASP 6.6.1, with no zero-point terms. A learned potential proposed the structures, r²SCAN+rVV10 converged them, and any other method is a single point on those. This sort of step hasn't been checked against measurements. Where 17 of our saddles' energies from the gas were set against experiments, mostly for small molecules on silicon and metals, r²SCAN+rVV10 was off by 0.38 eV on average (70% of their mean size), and too low in 16. On the same structures the error was 0.30 eV (55%) in rev-vdW-DF2, 0.28 eV (51%) in RPBE. These checks, and any counts of repeated searches, are from calculations in our DFT code, another code. On our DFT code's structures for 81 cases, VASP's barriers and energies differed from that code's by a mean 0.016 eV in r²SCAN+rVV10 (1.4% of their mean size), by 0.009 eV or less in HSE06-D3(BJ) and RPBE (under 1%), and by 0.031 eV in rev-vdW-DF2 (3%). In the 38 quickest of 64 cases that were repeated whole, r²SCAN+rVV10's values differed by a median 0.013 eV (1%). But three of those searches ended with another path or site, and had values up to fourfold, or 1.5 eV, apart. RPBE has no dispersion term, so can put a state that dispersion binds, as it does a large adsorbed molecule, far too high. The methods' agreement is therefore also counted without it. A value “on a cluster” is a hybrid's on the slab, corrected to the named method on a cluster that is cut from it, and so isn't independent of that hybrid's."}, {"for": ["hydroxylated α-Al₂O₃(0001), with 15.3 bridging OH per nm²"], "about": "Plane-wave PAW DFT on slabs in VASP 6.6.1, with no zero-point terms. A learned potential proposed the structures, r²SCAN+rVV10 converged them, and any other method is a single point on those. This sort of step missed our check against measurements. Against 4 measured apparent activation energies, of silanes with silica's OH and of water with Al–CH₃, with zero-point terms added, r²SCAN+rVV10 was off by 0.27 eV on average (31% of their mean size), and too low in 2. On the same structures the error was 0.26 eV (30%) in HSE06-D3(BJ), 0.28 eV (33%) in rev-vdW-DF2, 0.48 eV (56%) in RPBE. Of 5 differences over 0.3 eV between those cases, r²SCAN+rVV10 had the right sign in 3, and was off by 0.45 eV (55%) on average. One reference was measured in supercritical CO₂, and one is our slope through two measured rates. No barrier of a metal precursor, or on a nitride, was checked. As a rough test of energies, one molecule's ligand exchanges in r²SCAN+rVV10 released this share of a whole cycle's measured heat, which includes the film's condensation: 72% for Al₂O₃. These checks, and any counts of repeated searches, are from calculations in our DFT code, another code. On our DFT code's structures for 81 cases, VASP's barriers and energies differed from that code's by a mean 0.016 eV in r²SCAN+rVV10 (1.4% of their mean size), by 0.009 eV or less in HSE06-D3(BJ) and RPBE (under 1%), and by 0.031 eV in rev-vdW-DF2 (3%). In the 38 quickest of 64 cases that were repeated whole, r²SCAN+rVV10's values differed by a median 0.013 eV (1%). But three of those searches ended with another path or site, and had values up to fourfold, or 1.5 eV, apart. RPBE has no dispersion term, so can put a state that dispersion binds, as it does a large adsorbed molecule, far too high. The methods' agreement is therefore also counted without it."}, {"for": ["β-Si₃N₄(0001) with 6.0 NH₂ and 6.0 NH per nm²"], "about": "Plane-wave PAW DFT on slabs in VASP 6.6.1, with no zero-point terms. A learned potential proposed the structures, r²SCAN+rVV10 converged them, and any other method is a single point on those. This sort of step missed our check against measurements. Against 4 measured apparent activation energies, of silanes with silica's OH and of water with Al–CH₃, with zero-point terms added, r²SCAN+rVV10 was off by 0.27 eV on average (31% of their mean size), and too low in 2. On the same structures the error was 0.26 eV (30%) in HSE06-D3(BJ), 0.28 eV (33%) in rev-vdW-DF2, 0.48 eV (56%) in RPBE. Of 5 differences over 0.3 eV between those cases, r²SCAN+rVV10 had the right sign in 3, and was off by 0.45 eV (55%) on average. One reference was measured in supercritical CO₂, and one is our slope through two measured rates. No barrier of a metal precursor, or on a nitride, was checked. As a rough test of energies, one molecule's ligand exchanges in r²SCAN+rVV10 released this share of a whole cycle's measured heat, which includes the film's condensation: 72% for Al₂O₃. These checks, and any counts of repeated searches, are from calculations in our DFT code, another code. On our DFT code's structures for 81 cases, VASP's barriers and energies differed from that code's by a mean 0.016 eV in r²SCAN+rVV10 (1.4% of their mean size), by 0.009 eV or less in HSE06-D3(BJ) and RPBE (under 1%), and by 0.031 eV in rev-vdW-DF2 (3%). In the 38 quickest of 64 cases that were repeated whole, r²SCAN+rVV10's values differed by a median 0.013 eV (1%). But three of those searches ended with another path or site, and had values up to fourfold, or 1.5 eV, apart. RPBE has no dispersion term, so can put a state that dispersion binds, as it does a large adsorbed molecule, far too high. The methods' agreement is therefore also counted without it. A value “on a cluster” is a hybrid's on the slab, corrected to the named method on a cluster that is cut from it, and so isn't independent of that hybrid's."}], "members": [{"member": "Si(100)-(2×1), with one H on each dimer atom", "r²SCAN+rVV10": -0.67, "HSE06-D3(BJ)": -0.76, "rev-vdW-DF2": -0.66, "RPBE": 0.56, "ωB97M-V on a cluster": -0.73}, {"member": "hydroxylated α-Al₂O₃(0001), with 15.3 bridging OH per nm²", "r²SCAN+rVV10": -1.07, "HSE06-D3(BJ)": -1.15, "rev-vdW-DF2": -0.97, "RPBE": 0.57}, {"member": "β-Si₃N₄(0001) with 6.0 NH₂ and 6.0 NH per nm²", "r²SCAN+rVV10": -0.85, "HSE06-D3(BJ)": -0.83, "rev-vdW-DF2": -0.73, "RPBE": 0.62}], "agreement": {"margin": 0.03, "all methods but RPBE and ωB97M-V on a cluster": {"on_each_member's_sign": {"agree": 3, "disagree": 0}, "on_each_pair's_order": {"agree": 3, "disagree": 0}}, "all methods": {"on_each_member's_sign": {"agree": 0, "disagree": 3}, "on_each_pair's_order": {"agree": 1, "disagree": 1, "too_close_to_tell": 1}}, "HSE06-D3(BJ) against r²SCAN+rVV10": {"on_each_member's_sign": {"agree": 3, "disagree": 0}, "on_each_pair's_order": {"agree": 3, "disagree": 0}, "mean_difference": -0.05, "mean_absolute_difference_as_percent_of_the_mean_size": 7.3, "mean_absolute_difference_in_changes_between_members_as_percent_of_their_mean_size": 27.5}, "rev-vdW-DF2 against r²SCAN+rVV10": {"on_each_member's_sign": {"agree": 3, "disagree": 0}, "on_each_pair's_order": {"agree": 3, "disagree": 0}, "mean_difference": 0.0767, "mean_absolute_difference_as_percent_of_the_mean_size": 8.9, "mean_absolute_difference_in_changes_between_members_as_percent_of_their_mean_size": 27.5}, "RPBE against r²SCAN+rVV10": {"on_each_member's_sign": {"agree": 0, "disagree": 3}, "on_each_pair's_order": {"agree": 1, "disagree": 1, "too_close_to_tell": 1}, "mean_difference": 1.45, "mean_absolute_difference_as_percent_of_the_mean_size": 167.6, "mean_absolute_difference_in_changes_between_members_as_percent_of_their_mean_size": 102.5}}}, {"quantity": "the reaction energy, in eV", "methods_and_checks": [{"for": ["Si(100)-(2×1), with one H on each dimer atom"], "about": "Plane-wave PAW DFT on slabs in VASP 6.6.1, with no zero-point terms. A learned potential proposed the structures, r²SCAN+rVV10 converged them, and any other method is a single point on those. This sort of step hasn't been checked against measurements. Where 17 of our saddles' energies from the gas were set against experiments, mostly for small molecules on silicon and metals, r²SCAN+rVV10 was off by 0.38 eV on average (70% of their mean size), and too low in 16. On the same structures the error was 0.30 eV (55%) in rev-vdW-DF2, 0.28 eV (51%) in RPBE. These checks, and any counts of repeated searches, are from calculations in our DFT code, another code. On our DFT code's structures for 81 cases, VASP's barriers and energies differed from that code's by a mean 0.016 eV in r²SCAN+rVV10 (1.4% of their mean size), by 0.009 eV or less in HSE06-D3(BJ) and RPBE (under 1%), and by 0.031 eV in rev-vdW-DF2 (3%). In the 38 quickest of 64 cases that were repeated whole, r²SCAN+rVV10's values differed by a median 0.013 eV (1%). But three of those searches ended with another path or site, and had values up to fourfold, or 1.5 eV, apart. RPBE has no dispersion term, so can put a state that dispersion binds, as it does a large adsorbed molecule, far too high. The methods' agreement is therefore also counted without it. A value “on a cluster” is a hybrid's on the slab, corrected to the named method on a cluster that is cut from it, and so isn't independent of that hybrid's."}, {"for": ["hydroxylated α-Al₂O₃(0001), with 15.3 bridging OH per nm²"], "about": "Plane-wave PAW DFT on slabs in VASP 6.6.1, with no zero-point terms. A learned potential proposed the structures, r²SCAN+rVV10 converged them, and any other method is a single point on those. This sort of step missed our check against measurements. Against 4 measured apparent activation energies, of silanes with silica's OH and of water with Al–CH₃, with zero-point terms added, r²SCAN+rVV10 was off by 0.27 eV on average (31% of their mean size), and too low in 2. On the same structures the error was 0.26 eV (30%) in HSE06-D3(BJ), 0.28 eV (33%) in rev-vdW-DF2, 0.48 eV (56%) in RPBE. Of 5 differences over 0.3 eV between those cases, r²SCAN+rVV10 had the right sign in 3, and was off by 0.45 eV (55%) on average. One reference was measured in supercritical CO₂, and one is our slope through two measured rates. No barrier of a metal precursor, or on a nitride, was checked. As a rough test of energies, one molecule's ligand exchanges in r²SCAN+rVV10 released this share of a whole cycle's measured heat, which includes the film's condensation: 72% for Al₂O₃. These checks, and any counts of repeated searches, are from calculations in our DFT code, another code. On our DFT code's structures for 81 cases, VASP's barriers and energies differed from that code's by a mean 0.016 eV in r²SCAN+rVV10 (1.4% of their mean size), by 0.009 eV or less in HSE06-D3(BJ) and RPBE (under 1%), and by 0.031 eV in rev-vdW-DF2 (3%). In the 38 quickest of 64 cases that were repeated whole, r²SCAN+rVV10's values differed by a median 0.013 eV (1%). But three of those searches ended with another path or site, and had values up to fourfold, or 1.5 eV, apart. RPBE has no dispersion term, so can put a state that dispersion binds, as it does a large adsorbed molecule, far too high. The methods' agreement is therefore also counted without it."}, {"for": ["β-Si₃N₄(0001) with 6.0 NH₂ and 6.0 NH per nm²"], "about": "Plane-wave PAW DFT on slabs in VASP 6.6.1, with no zero-point terms. A learned potential proposed the structures, r²SCAN+rVV10 converged them, and any other method is a single point on those. This sort of step missed our check against measurements. Against 4 measured apparent activation energies, of silanes with silica's OH and of water with Al–CH₃, with zero-point terms added, r²SCAN+rVV10 was off by 0.27 eV on average (31% of their mean size), and too low in 2. On the same structures the error was 0.26 eV (30%) in HSE06-D3(BJ), 0.28 eV (33%) in rev-vdW-DF2, 0.48 eV (56%) in RPBE. Of 5 differences over 0.3 eV between those cases, r²SCAN+rVV10 had the right sign in 3, and was off by 0.45 eV (55%) on average. One reference was measured in supercritical CO₂, and one is our slope through two measured rates. No barrier of a metal precursor, or on a nitride, was checked. As a rough test of energies, one molecule's ligand exchanges in r²SCAN+rVV10 released this share of a whole cycle's measured heat, which includes the film's condensation: 72% for Al₂O₃. These checks, and any counts of repeated searches, are from calculations in our DFT code, another code. On our DFT code's structures for 81 cases, VASP's barriers and energies differed from that code's by a mean 0.016 eV in r²SCAN+rVV10 (1.4% of their mean size), by 0.009 eV or less in HSE06-D3(BJ) and RPBE (under 1%), and by 0.031 eV in rev-vdW-DF2 (3%). In the 38 quickest of 64 cases that were repeated whole, r²SCAN+rVV10's values differed by a median 0.013 eV (1%). But three of those searches ended with another path or site, and had values up to fourfold, or 1.5 eV, apart. RPBE has no dispersion term, so can put a state that dispersion binds, as it does a large adsorbed molecule, far too high. The methods' agreement is therefore also counted without it. A value “on a cluster” is a hybrid's on the slab, corrected to the named method on a cluster that is cut from it, and so isn't independent of that hybrid's."}], "members": [{"member": "Si(100)-(2×1), with one H on each dimer atom", "r²SCAN+rVV10": -0.74, "HSE06-D3(BJ)": -0.95, "rev-vdW-DF2": -0.81, "RPBE": 0.11, "ωB97M-V on a cluster": -0.75}, {"member": "hydroxylated α-Al₂O₃(0001), with 15.3 bridging OH per nm²", "r²SCAN+rVV10": -0.77, "HSE06-D3(BJ)": -0.85, "rev-vdW-DF2": -0.66, "RPBE": 0.8}, {"member": "β-Si₃N₄(0001) with 6.0 NH₂ and 6.0 NH per nm²", "r²SCAN+rVV10": -0.44, "HSE06-D3(BJ)": -0.53, "rev-vdW-DF2": -0.33, "RPBE": 0.63}], "agreement": {"margin": 0.03, "all methods but RPBE and ωB97M-V on a cluster": {"on_each_member's_sign": {"agree": 3, "disagree": 0}, "on_each_pair's_order": {"agree": 2, "disagree": 0, "too_close_to_tell": 1}}, "all methods": {"on_each_member's_sign": {"agree": 0, "disagree": 3}, "on_each_pair's_order": {"agree": 1, "disagree": 1, "too_close_to_tell": 1}}, "HSE06-D3(BJ) against r²SCAN+rVV10": {"on_each_member's_sign": {"agree": 3, "disagree": 0}, "on_each_pair's_order": {"agree": 2, "disagree": 0, "too_close_to_tell": 1}, "mean_difference": -0.127, "mean_absolute_difference_as_percent_of_the_mean_size": 19.5, "mean_absolute_difference_in_changes_between_members_as_percent_of_their_mean_size": 39.4}, "rev-vdW-DF2 against r²SCAN+rVV10": {"on_each_member's_sign": {"agree": 3, "disagree": 0}, "on_each_pair's_order": {"agree": 2, "disagree": 0, "too_close_to_tell": 1}, "mean_difference": 0.05, "mean_absolute_difference_as_percent_of_the_mean_size": 14.9, "mean_absolute_difference_in_changes_between_members_as_percent_of_their_mean_size": 54.5}, "RPBE against r²SCAN+rVV10": {"on_each_member's_sign": {"agree": 0, "disagree": 3}, "on_each_pair's_order": {"agree": 1, "disagree": 1, "too_close_to_tell": 1}, "mean_difference": 1.16, "mean_absolute_difference_as_percent_of_the_mean_size": 179.0, "mean_absolute_difference_in_changes_between_members_as_percent_of_their_mean_size": 218.2}}}]}